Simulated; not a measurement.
{"formula": "NpAu2Si2", "space_group": "I4/mmm", "property": "surface energy and work function", "of": {"face": "(1 0 1)", "terminations": ["Np, with Au at 0.99 Å beneath it as cut", "Au, with Si at 0.52 Å beneath it as cut"]}, "method": {"name": "r²SCAN on a slab", "program": "dft", "known_error": "In our r²SCAN tests on four faces of Fe and Ni, work functions were 0.25 to 1.0 eV too low, and Fe's mean surface energy matched measurement; other magnets' are untested."}, "notes": ["The slab was started in the crystal's magnetic order, and no other was tried at the face.", "Its f electrons can settle in other orbitals than the crystal's, which isn't checked directly. In our tests that moved a metal's surface energy by about 0.1 J/m², and made an oxide's far too high.", "The surface stress is rough: in our test on one face of a metal, it went from 0.8 to 1.9 N/m with the mesh and the thickness.", "The moments are sizes, for each element's outermost atoms, however deep those lie. Each is within a sphere whose radius is about 0.4 of its atom's shortest bond, so a change in that bond at the face changes the value by that alone.", "The cut breaks 16.8 Np–Au (3.33 to 3.36 Å), 16.8 Np–Si (3.22 to 3.25 Å), 8.4 Au–Au (3.04 Å) and 8.4 Au–Si (2.55 Å) bonds per nm², for the two new faces together.", "The slab's two sides differ, so its energy and stress are their means, and any pair of numbers is in the order of the terminations.", "The slab is bare and stoichiometric. A learned potential (PET-OMat) chose its cut and starting positions, from which r²SCAN relaxed it, with its middle held. A reconstruction may have been missed, and no other thickness was tried.", "The values leave out spin–orbit coupling.", "The remaining notes are on the crystal's structure and ground state.", "A partly filled 5f shell has several states in r²SCAN, and a calculation can end in one that is up to 0.1 eV per atom above the lowest, with another gap and another ranking of the magnetic orders. In our tests, r²SCAN's volumes for metals with moments on uranium, plutonium or americium ran from 6% too small to 15% too large.", "The ground state's moments on neptunium are the spins alone, without the orbital moments that spin–orbit coupling brings. The real moments on neptunium, and their order, may be quite different, and in many such metals they vanish.", "DFT can miss strong correlation in the 5f bands of neptunium, so the real states at the Fermi level may be quite different.", "r²SCAN can give a metal moments that are too large, or that the real one lacks, and can choose the wrong order."], "caution": "The crystal's structure or ground state is in some doubt; see the notes after the results.", "structure": {"cell": {"a": 4.276, "c": 10.286}, "sites": [["Np", "2a", 0, 0, 0], ["Au", "4d", 0, 0.5, 0.25], ["Si", "4e", 0, 0, 0.3877]], "relaxed_in": "r²SCAN", "starting_structure": "a measured one from the Crystallography Open Database", "slab": {"atoms": 20, "thickness_A": 15.8, "surface_cell": {"a": 4.28, "b": 5.96, "gamma": 111.0}}}, "values": {"mean_surface_energy_J_per_m2": 1.24, "work_function_eV": [2.49, 4.78], "mean_tensile_surface_stress_averaged_over_directions_N_per_m": 1.1, "outer_atoms_move_out_from_slab_middle_A": [{"Np": -0.33}, {"Au": -0.3}], "moment_within_spheres_of_topmost_atoms_μB": [{"Np": 3.83}, {"Np": 3.76}], "their_moment_within_spheres_in_the_crystal_μB": [{"Np": 3.84}, {"Np": 3.84}]}, "ground_state": {"method": "r²SCAN", "program": "dft", "energy_above_hull_meV_per_atom": 0, "magnetic_order": "antiferromagnetic"}, "notes_on_the_results": {"notes": ["Another cut of this face gives 1.24 J/m².", "The remaining notes are on the crystal's structure and ground state.", "In its magnetic order, a distortion shifts atoms by up to 0.02 Å, which is averaged out in the structure that is given."]}, "run_times": {"this_property": ["The learned potential PET-OMat, first guess at the structure, which DFT may not use (10 atoms): 10 s on 4 vCPUs (AMD EPYC).", "The learned potential PET-OMat, screening and relaxations of candidate slabs, 3 runs (at most 96 atoms): from 44 s (1 face) to 2.3 min (12 faces) on 16 vCPUs, summing to 4.0 min.", "r²SCAN relaxation in a fixed cell, with its SCF unconverged (20 atoms, 45 k-points, spin-polarised, cell with vacuum): 7.0 min on 16 vCPUs (AMD EPYC).", "r²SCAN relaxation in a fixed cell (20 atoms, 45 k-points, spin-polarised, cell with vacuum, 5 steps): 22 min on 32 vCPUs (AMD EPYC).", "r²SCAN relaxation in a fixed cell, 3 runs (spin-polarised, cell with vacuum): from 11 min (20 atoms, 45 k-points, 5 steps) to 31 min (40 atoms, 36 k-points, 7 steps) on 16 vCPUs, summing to 56 min.", "r²SCAN single point, 5 runs (spin-polarised): from 8.0 min (10 atoms, 1,521 k-points) to 18 min (20 atoms, 91 k-points, cell with vacuum) on 32 vCPUs, summing to 75 min.", "r²SCAN single point, 3 runs (spin-polarised): from 7.2 min (20 atoms, 91 k-points, cell with vacuum) to 20 min (20 atoms, 585 k-points) on 16 vCPUs (AMD EPYC), summing to 36 min.", "r²SCAN single point, with its SCF unconverged (10 atoms, 1,183 k-points, spin-polarised): 9.4 min on 16 vCPUs (Intel Xeon).", "Together these used 81 vCPU-hours.", "These runs were for 4 cuts of its faces together."]}}